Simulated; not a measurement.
{"formula": "MnGaGe", "space_group": "P4/nmm", "property": "Raman spectrum", "method": {"name": "harmonic modes at Γ, from force constants by displacements in r²SCAN", "program": "The DFT code, with our own scripts for the modes and their symmetries", "known_error": "In our tests on 8 metals, half of 23 measured Raman lines were met within 2.1%, but three were 13 to 15% off."}, "notes": ["The lines' areas aren't calculated.", "Scattering by magnons is left out.", "The k-points can move a metal's low modes far: in our tests a denser mesh raised one by half in one metal, and made a large imaginary one real in another.", "The remaining notes are on the crystal's structure and ground state.", "r²SCAN can give a metal moments that are too large, or that the real one lacks, and can choose the wrong order.", "r²SCAN's large moments on Mn made several metals' volumes over 5% too large in our tests."], "caution": "Some of these results are doubtful; see the notes after them.", "structure": {"origin_choice": 2, "cell": {"a": 4.055, "c": 5.904}, "sites": [["Mn", "2a", 0.75, 0.25, 0], ["Ga", "2c", 0.25, 0.25, 0.2995], ["Ge", "2c", 0.25, 0.25, 0.7227]], "relaxed_in": "r²SCAN", "starting_structure": "a calculated one from the Materials Project"}, "values": {"lines_allowed_by_symmetry": 6, "strongest_line_cm-1": null, "strongest_line_percent_of_area": null, "strongest_line_efficiency_1e-9_per_cm_per_sr": null, "total_efficiency_1e-9_per_cm_per_sr": null, "lines": [{"frequency_cm-1": 87, "symmetry": "Eg", "kinetic_energy_and_motion": "Ga 82%, Ge 17%"}, {"frequency_cm-1": 103, "symmetry": "Eg", "kinetic_energy_and_motion": "Ge 66%, Mn 25%; stretches Ga–Ge"}, {"frequency_cm-1": 133, "symmetry": "A1g", "kinetic_energy_and_motion": "Ga 59%, Ge 41%"}, {"frequency_cm-1": 155, "symmetry": "B1g", "kinetic_energy_and_motion": "Mn 100%; stretches Mn–Ge"}, {"frequency_cm-1": 238, "symmetry": "Eg", "kinetic_energy_and_motion": "Mn 74%, Ge 17%; stretches Mn–Ge"}, {"frequency_cm-1": 239, "symmetry": "A1g", "kinetic_energy_and_motion": "Ge 59%, Ga 41%; stretches Ga–Ge"}], "optical_modes_by_where_symmetry_allows_them": {"Raman": "2A1g + B1g + 3Eg", "infrared": "2A2u + 2Eu"}}, "ground_state": {"method": "r²SCAN", "program": "dft", "energy_above_hull_meV_per_atom": 41, "magnetic_order": "antiferromagnetic"}, "notes_on_the_results": {"notes": ["In r²SCAN the crystal has no gap, so any laser would be in resonance.", "A separate calculation of its harmonic spectrum, by frozen waves, found no imaginary mode at its own wavevectors."]}, "run_times": {"this_property": ["r²SCAN finite-difference Γ-point phonons with their ground state (6 atoms, 864 k-points, spin-polarised): 2.6 min on 16 vCPUs (AMD EPYC)."]}}